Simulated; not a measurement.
{"formula": "Sc3Rh3Ge2As", "space_group": "P-62m", "property": "optical response and colour of a metal", "method": {"name": "r²SCAN", "program": "dft", "known_error": "In our tests on 21 metals, its reflectance near 633 nm missed the measured one by 4 percentage points in the median, but by 19 to 28 in copper, TiN and AuAl₂, and in an earlier test by 38 in VN."}, "notes": ["The spectrum is that of independent particles, without local fields or spin–orbit coupling. The free electrons' damping isn't calculated, but taken as 0.1 eV. The transitions between bands are smeared by 0.1 eV, and their lifetimes, which would smooth peaks and dips, are left out.", "A reflectance is a flat surface's at normal incidence, and the colour is that of its mirror reflection in daylight. They and ε are means over polarisations. The film is free-standing and has that mean ε, and the sunlight is AM1.5G. The sphere is far smaller than the wavelength, and a value for a range is a mean over photon energy. The dip is the lowest clear local minimum from 390 to 750 nm, and its place is only rough.", "The lowest plasmon is taken as the first energy at which ε₁ rises through zero with an ε₂ under 2, or under 5 if that zero is sharp. The strongest peak of energy loss can lie far higher. Over 8 eV ε₁ often grazes zero, so the plasmon can be many eV wide, and another zero could have counted. Its energy hasn't been tested against measurement."], "caution": "Some of these results are doubtful; see the notes after them.", "structure": {"cell": {"a": 6.618, "c": 3.897}, "sites": [["Sc", "3f", 0.4198, 0, 0], ["Rh", "3g", 0.7558, 0, 0.5], ["Ge", "2d", "1/3", "2/3", 0.5], ["As", "1a", 0, 0, 0]], "relaxed_in": "r²SCAN", "starting_structure": "a calculated one from the Open Quantum Materials Database"}, "values": {"unscreened_plasma_energy_of_free_electrons_eV": 3.64, "least_unscreened_plasma_energy_over_polarisations_eV": 1.71, "polarisation_of_plasmon_and_onset": "along c", "lowest_plasmon_eV": 17.55, "interband_onset_eV": null, "reflectance_percent": {"450 nm": 47, "550 nm": 41, "633 nm": 45, "650 nm": 46}, "permittivity_at_633_nm": {"ε1": 6.0, "ε2": 14}, "dip_in_reflectance": {"wavelength_nm": 550, "reflectance_percent": 41}, "interband_ε2": {"0.5 eV": 30, "0.75 eV": 24, "1 eV": 21, "1.25 eV": 19, "1.5 eV": 21, "2 eV": 14, "3 eV": 18, "5 eV": 8.4}, "colour_CIELAB": {"L*": 72, "a*": 2, "b*": -5, "C*": 5}, "sunlight_absorbed_by_an_opaque_piece_percent": 48, "daylight_through_a_10_nm_film_percent": 29, "width_of_hyperbolic_range_eV": 0.0, "absorption_of_a_small_sphere_in_water_um2_per_um3": {"400 to 700 nm": 13, "700 to 1350 nm": 5.7}, "mean_interband_ε2_from_800_to_2500_nm": 22}, "ground_state": {"method": "r²SCAN", "program": "dft", "energy_above_hull_meV_per_atom": 64, "magnetic_order": "none"}, "notes_on_the_results": {"notes": ["The free electrons' plasma energy is 3.64 eV (1.7 across c and 5.8 along c). The plasmon is given for light polarised along c, where the crystal conducts best. That polarisation's ε₁ first rises through zero at 2.08 eV, but with an ε₂ of 8.4 that is too damped to count as a plasmon. The lowest zero that is sharp, or has little loss, is the plasmon at 17.55 eV.", "Up to 8 eV, the mean ε₂ of the transitions between bands has a local peak of 19 at 2.6 eV. For light polarised along c, the ε₂ of the transitions between bands is already over 1 at 0.3 eV, the lowest energy that is looked at, so no onset is given. A clear window, in which it stays under 1 just above the plasmon, is looked for only where the plasmon lies under 5 eV.", "At 633 nm, by axis, ε is 9.8 + 16i across c and −1.5 + 9.5i along c.", "Between 0.5 and 5 eV, a small sphere of it in water absorbs with its most prominent peak at 2.10 eV, where its cross-section for each volume is 13 μm² per μm³ and ε is 0.40 + 8.2i for the polarisation that absorbs most. By 5 eV that cross-section has risen further, to 59. The sphere's plasmon needs ε₁ near −3.5 and a small ε₂.", "From 0.3 eV, the lowest energy that is looked at, to 2.07 eV, ε₁ is negative for one polarisation and positive for another, and that is the widest of several such stretches. But to count as hyperbolic it has to be larger in size than ε₂ in both, and no such range is 0.05 eV wide. Within that stretch it comes nearest at 1.20 eV, where ε is 19 + 22i across c and −18 + 15i along c.", "Its free electrons move almost only along one direction. Such a metal often opens a gap by a Peierls distortion, which needs a larger cell or less symmetry than the relaxation allows."]}, "run_times": {"this_property": ["r²SCAN single point with independent-particle optics (9 atoms, 539 k-points, 141 bands, k·p interpolation between the k-points): 1.9 min on 4 vCPUs (AMD EPYC)."]}}